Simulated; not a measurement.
{"formula": "W5B21", "space_group": "P6_3/m", "property": "the elastic constants, and the bulk, shear and Young's moduli", "method": {"name": "small strains, starting from the crystal as relaxed in AM05", "program": "VASP 6.6.1", "run_in": "AM05", "as_run": ["VASP strained the relaxed crystal, in AM05."], "by_quantity": ["elastic constant C₁₁, elastic constant C₁₂, elastic constant C₁₃, elastic constant C₃₃, elastic constant C₄₄, elastic constant C₆₆: AM05; in the model cell's axes, which needn't be the real crystal's"], "in_general": "The cell is strained slightly along each independent direction, its atoms are relaxed, and the elastic constants are read from the stresses, in the ground state's own method and magnetic order. The moduli are Hill's means for a dense polycrystal at 0 K. They say how a perfect crystal gives at first, and nothing of when it yields or breaks. Our DFT code, VASP or ABINIT gives the forces and stresses, and our own scripts fit the constants to them. Outside our DFT code they also relax the atoms, and they correct VASP's stress for its cutoff.", "caveats": ["The compound usually called WB₄ is really about WB₄.₂, with triangles of B in place of a third of the W on one site, at random. This is an ordered model of it. Stoichiometric WB₄, made under high pressure, is calculated apart."]}, "notes": ["VASP strained the relaxed crystal, in AM05."], "structure": {"cell": {"a": 8.953, "c": 6.289}, "sites": [["W", "2a", 0, 0, 0.25], ["W", "2c", "1/3", "2/3", 0.25], ["W", "6h", -0.0024, 0.3344, 0.25], ["B", "6h", 0.5477, 0.3358, 0.25], ["B", "12i", 0.1106, 0.2227, 0.0019], ["B", "12i", 0.1109, 0.554, -0.0042], ["B", "12i", 0.2197, 0.4439, -0.003]], "relaxed_in": "AM05", "starting_structure": "a guess, made by ordering the partly filled sites of the structure that Lech et al. measured in 2015"}, "values": {"bulk_modulus_in_GPa": 299, "shear_modulus_in_GPa": 254, "Young's_modulus_in_GPa": 593}, "notes_on_the_results": {"notes": ["Elastic constants in GPa (atoms relaxed under strains of about 2%, x along a and y in the plane of a and b): C₁₁ = 635, C₁₂ = 117, C₁₃ = 156, C₃₃ = 561, C₄₄ = 274.", "A polycrystal, by Hill's mean: bulk modulus 299 GPa, shear modulus 254 GPa, Young's modulus 593 GPa, Poisson's ratio 0.17."]}, "run_times": {"this_calculation": ["The learned potential PET-OMat, finite-difference Hessian to precondition DFT's relaxation, 4 runs (52 atoms): 16 to 31 s each on 4 vCPUs (AMD EPYC), summing to 94 s.", "VASP, AM05 relaxation in a fixed cell for the elastic constants, 4 runs (52 atoms, 441 k-points): from 17 min (4 steps) to 5.2 h (8 steps) on 32 vCPUs, summing to 8.3 h.", "Together these used 265 vCPU-hours."]}}